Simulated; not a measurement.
{"material": "amorphous SiO₂/largely crystalline HfO₂ with an oxide layer of 75% La and 25% Mg", "family": "dipole layers between amorphous silica and largely crystalline hafnia", "design": {"dopant": "La", "codopant": "Mg", "share": 25}, "added_cations_1e14_per_cm2": {"La": 5.44, "Mg": 1.81}, "method": "Learned potentials made this structure. NEP89 quenched the two films, and PET-MAD relaxed them, and then, with every mass set to 25 u, melted the middle of the stack at 5000 K, held it at 3200 K for 4.5 ps, cooled it to 1400 K in 9 ps and then to 100 K, and relaxed it. r²SCAN at 500 eV (PAW, Γ point, dipole correction) then relaxed it for up to 12 steps, towards 0.12 eV/Å. Atoms tagged 0 stayed where the potentials put them, and those tagged 2 moved as one body. The undoped stacks' and crystalline oxides' values were calculated beforehand in the DFT code, with the same PAW files. A threshold shift is the vacuum step of a blank, which is the same stack with a layer of HfO₂, less this stack's.", "check_against_measurements": "This method missed its check: for six elements, differences between mean shifts were 0.32 V off, where 0.25 was allowed and predicting no change gives 0.44. That supports a large change's direction, and not its size. The other quantities are unchecked.", "limits": "There is no silicon channel, gate metal or fixed charge, and the layer was put at the interface by hand. The potentials have no explicit long-range electrostatics. PET-MAD's energies favour large dipoles more than r²SCAN's do, so it probably exaggerates differences between layers. The slab's free faces can set its gap. The melt's height is fixed by an assumed volume for each oxide, which the added thickness mostly repeats.", "note": "This is one small glass. Its step scatters from glass to glass by 0.6 to 1.2 V, depending on the layer, so only the mean of many is a prediction. A state's shares are as the DFT code divides it among the atoms, and another division would give other shares.", "zero_of_the_shifts": "The blank only adds HfO₂ to HfO₂, which should shift nothing, yet its vacuum step lies 0.26 ± 0.05 V from that of the stack with no layer, for an unknown cause. So the zero of these shifts is unsure by about that much, and those from the blank were mostly more negative than the measured ones.", "threshold_shift_of_all_cells_V": {"mean": -0.544, "standard_error": 0.069, "cells": 126, "mean_from_the_stack_with_no_layer": -0.279}, "r2SCAN": {"vacuum_step_hafnia_less_silica_eV": -0.123, "slab_gap_eV": 3.815, "highest_filled_state_shares": {"O": 0.95, "Si": 0.0, "Hf": 0.05, "Mg": 0.0, "La": 0.0}, "lowest_empty_state_shares": {"O": 0.48, "Si": 0.06, "Hf": 0.11, "Mg": 0.04, "La": 0.32}, "threshold_shift_V": -1.26, "largest_force_left_eV_per_angstrom": 0.3, "dopants": {"La": {"effective_coordination_number": 5.52, "oxygen_bond_angstrom": 2.425, "share_of_its_oxygens_on_Si": 0.43, "share_of_its_oxygens_on_Hf": 0.67}, "Mg": {"effective_coordination_number": 4.1, "oxygen_bond_angstrom": 2.066, "share_of_its_oxygens_on_Si": 0.56, "share_of_its_oxygens_on_Hf": 0.56}}, "Si_O_Si_bridges": 42, "oxygens_on_one_Si": 12, "O_O_bonds": 0}, "structure_from_the_learned_potentials": {"cell_angstrom": [10.5, 10.5, 29.0], "elements": "O O O O O O O O Si O Si O O O Si O Si O O Si O Si O O Si Si Si O O O Si O O O Si O Si O O O Si O O O O O O O O Si Si Si Si O Si O O O O Si O O Si O Si O Si O O O Si Si Hf O O Hf Hf O O O O Hf O O O O O Hf O Hf O O O O Hf O O Hf O Hf O Hf O O O O O O Hf O O O O Hf Hf Hf O Hf O O Hf O O O Hf O Hf O O O Hf Hf O O Hf O Hf O O O Hf O Hf O O O Mg O O La La O La O O O O O La La Mg La O", "tags": "0010101011011011001010000001111001010101011010001010001011110011101010112121222212122121111211212112121222112222121121221121221221221121111212111111111111111111111", "positions_angstrom": [[5.346, 7.885, 5.435], [6.791, 5.822, 5.836], [9.219, 9.606, 9.4], [0.037, 2.566, 6.651], [7.67, 5.658, 12.715], [3.437, 4.273, 8.07], [0.485, 2.63, 14.419], [1.665, 0.792, 5.683], [5.501, 0.612, 12.972], [7.218, 0.491, 10.302], [1.586, 2.216, 6.445], [7.6, 4.741, 10.167], [9.374, 7.171, 10.233], [2.336, 8.826, 7.181], [8.464, 0.543, 9.246], [1.56, 3.014, 9.842], [7.77, 0.373, 6.284], [4.191, 5.452, 5.811], [8.495, 3.238, 12.326], [1.474, 7.513, 7.658], [6.98, 1.186, 12.764], [8.383, 5.905, 6.105], [7.542, 0.557, 7.879], [5.347, 9.317, 7.631], [9.937, 8.491, 5.895], [5.214, 8.133, 8.746], [2.143, 9.734, 5.82], [0.682, 1.996, 11.966], [5.466, 9.835, 11.911], [3.94, 8.213, 9.71], [9.359, 8.688, 10.715], [5.153, 6.782, 7.83], [8.458, 3.424, 7.97], [3.428, 4.194, 12.324], [2.932, 2.97, 8.885], [4.41, 1.699, 12.441], [5.375, 6.476, 6.233], [8.018, 8.971, 11.696], [8.534, 5.994, 7.73], [3.639, 4.636, 15.688], [9.028, 3.075, 6.472], [8.101, 4.172, 17.984], [10.086, 4.933, 9.429], [8.937, 9.77, 5.984], [8.567, 5.188, 15.293], [9.098, 7.178, 5.358], [3.725, 9.862, 5.379], [1.899, 6.135, 6.878], [9.683, 1.574, 9.694], [8.52, 4.809, 8.84], [6.704, 9.561, 10.886], [2.922, 4.879, 6.639], [5.168, 9.394, 6.003], [10.449, 7.977, 7.349], [7.879, 6.281, 14.255], [0.84, 8.941, 5.116], [6.474, 8.419, 9.767], [1.603, 0.32, 10.184], [0.012, 8.991, 11.785], [0.744, 1.646, 10.324], [6.382, 10.398, 5.57], [2.355, 1.893, 7.831], [0.225, 6.277, 10.076], [4.105, 2.781, 10.034], [8.226, 1.975, 13.347], [8.192, 1.866, 5.775], [4.424, 3.135, 11.616], [2.261, 3.598, 5.847], [1.37, 7.155, 9.241], [8.988, 4.465, 5.62], [0.503, 1.325, 13.467], [7.422, 4.372, 11.748], [3.791, 2.38, 23.459], [3.851, 9.529, 19.054], [2.502, 4.133, 23.829], [6.66, 1.432, 16.24], [1.125, 4.132, 22.359], [0.003, 9.382, 22.063], [7.783, 5.875, 21.868], [7.777, 9.377, 21.868], [6.536, 2.006, 18.198], [3.787, 9.38, 23.46], [7.322, 6.684, 17.733], [5.256, 5.881, 22.061], [4.941, 7.63, 23.88], [1.18, 4.186, 20.221], [2.529, 9.38, 21.876], [1.043, 5.929, 19.29], [1.038, 1.652, 17.393], [10.062, 0.344, 18.179], [5.916, 3.289, 16.006], [7.747, 7.629, 23.821], [4.569, 1.22, 16.816], [5.219, 5.026, 17.891], [1.124, 7.633, 22.361], [1.089, 7.672, 20.272], [2.496, 0.63, 23.831], [4.947, 0.716, 18.804], [3.637, 2.306, 18.991], [3.793, 5.88, 23.457], [3.619, 7.519, 16.024], [6.376, 4.132, 22.354], [6.86, 4.068, 20.266], [10.188, 7.633, 23.884], [4.943, 4.131, 23.882], [2.499, 7.633, 23.832], [6.352, 0.63, 20.27], [8.825, 0.54, 19.811], [9.036, 9.38, 23.452], [2.533, 5.884, 21.876], [0.005, 2.382, 22.063], [5.252, 9.382, 22.064], [2.722, 6.752, 18.42], [9.038, 2.381, 23.453], [2.268, 5.942, 16.47], [1.975, 9.29, 19.571], [4.939, 0.631, 23.884], [1.605, 2.517, 19.177], [7.746, 0.633, 23.817], [10.186, 0.631, 23.881], [7.652, 5.802, 19.661], [6.348, 6.282, 14.921], [7.749, 4.133, 23.83], [6.645, 7.59, 20.129], [6.369, 0.632, 22.352], [7.78, 2.389, 21.869], [7.562, 9.461, 19.625], [0.008, 5.883, 22.068], [10.19, 4.13, 23.883], [1.203, 0.613, 20.019], [1.122, 0.632, 22.359], [9.037, 5.879, 23.455], [1.443, 0.109, 13.864], [2.143, 4.121, 17.707], [6.372, 7.632, 22.351], [6.25, 9.713, 18.046], [4.167, 3.443, 17.221], [9.016, 9.001, 18.337], [0.369, 6.045, 17.269], [2.531, 2.378, 21.877], [6.885, 4.997, 16.615], [5.253, 2.382, 22.063], [7.954, 2.433, 19.614], [9.506, 6.237, 19.426], [8.664, 1.045, 16.886], [9.889, 2.591, 18.948], [9.272, 9.18, 13.32], [8.637, 7.678, 14.282], [3.406, 8.476, 13.395], [4.13, 6.34, 13.883], [9.967, 3.294, 16.55], [5.916, 3.792, 11.838], [2.429, 8.947, 11.218], [0.982, 6.128, 11.467], [9.409, 0.782, 13.368], [1.108, 9.464, 17.832], [1.754, 5.957, 14.502], [7.958, 2.385, 14.856], [4.943, 7.54, 18.131], [1.175, 4.428, 12.878], [9.292, 7.229, 17.594], [3.155, 9.763, 15.233], [5.382, 0.258, 14.543]]}, "structure_after_r2SCAN": {"cell_angstrom": [10.5, 10.5, 29.0], "elements": "O O O O O O O O Si O Si O O O Si O Si O O Si O Si O O Si Si Si O O O Si O O O Si O Si O O O Si O O O O O O O O Si Si Si Si O Si O O O O Si O O Si O Si O Si O O O Si Si Hf O O Hf Hf O O O O Hf O O O O O Hf O Hf O O O O Hf O O Hf O Hf O Hf O O O O O O Hf O O O O Hf Hf Hf O Hf O O Hf O O O Hf O Hf O O O Hf Hf O O Hf O Hf O O O Hf O Hf O O O Mg O O La La O La O O O O O La La Mg La O", "tags": "0010101011011011001010000001111001010101011010001010001011110011101010112121222212122121111211212112121222112222121121221121221221221121111212111111111111111111111", "positions_angstrom": [[5.346, 7.885, 5.435], [6.791, 5.822, 5.836], [9.154, 9.567, 9.451], [0.037, 2.566, 6.651], [7.634, 5.652, 12.537], [3.437, 4.273, 8.07], [0.136, 2.561, 14.276], [1.665, 0.792, 5.683], [5.226, 0.51, 12.831], [7.219, 0.511, 10.329], [1.586, 2.216, 6.445], [7.499, 4.723, 10.075], [9.358, 7.132, 10.264], [2.336, 8.826, 7.181], [8.449, 0.522, 9.251], [1.558, 2.985, 9.857], [7.77, 0.373, 6.284], [4.191, 5.452, 5.811], [8.331, 3.173, 12.216], [1.474, 7.513, 7.658], [6.677, 1.2, 12.89], [8.383, 5.905, 6.105], [7.542, 0.557, 7.879], [5.347, 9.317, 7.631], [9.937, 8.491, 5.895], [5.214, 8.133, 8.746], [2.143, 9.734, 5.82], [0.573, 1.85, 11.9], [5.311, 9.84, 11.688], [3.927, 8.178, 9.676], [9.256, 8.642, 10.775], [5.153, 6.782, 7.83], [8.458, 3.424, 7.97], [3.332, 4.193, 12.091], [2.932, 2.97, 8.885], [4.191, 1.662, 12.349], [5.375, 6.476, 6.233], [7.887, 8.92, 11.715], [8.534, 5.994, 7.73], [2.744, 4.018, 15.044], [9.028, 3.075, 6.472], [7.443, 3.575, 17.488], [10.062, 4.909, 9.455], [8.937, 9.77, 5.984], [8.229, 5.17, 15.198], [9.098, 7.178, 5.358], [3.725, 9.862, 5.379], [1.899, 6.135, 6.878], [9.667, 1.565, 9.607], [8.52, 4.809, 8.84], [6.657, 9.564, 10.833], [2.922, 4.879, 6.639], [5.168, 9.394, 6.003], [10.449, 7.977, 7.349], [7.577, 6.204, 14.097], [0.84, 8.941, 5.116], [6.49, 8.415, 9.715], [1.539, 0.282, 10.044], [-0.122, 8.967, 11.856], [0.708, 1.606, 10.255], [6.382, 10.398, 5.57], [2.355, 1.893, 7.831], [0.218, 6.248, 10.106], [4.135, 2.696, 9.948], [7.991, 2.003, 13.299], [8.192, 1.866, 5.775], [4.35, 3.094, 11.531], [2.261, 3.598, 5.847], [1.331, 7.141, 9.23], [8.988, 4.465, 5.62], [0.189, 1.229, 13.375], [7.315, 4.344, 11.641], [3.14, 1.759, 22.886], [3.216, 9.1, 18.344], [1.851, 3.512, 23.256], [6.26, 1.0, 15.674], [0.474, 3.511, 21.786], [-0.648, 8.762, 21.489], [7.132, 5.254, 21.295], [7.126, 8.756, 21.295], [6.078, 1.344, 17.598], [3.136, 8.759, 22.886], [6.719, 6.071, 17.276], [4.605, 5.26, 21.488], [4.29, 7.009, 23.307], [0.527, 3.526, 19.702], [1.878, 8.76, 21.303], [0.545, 5.334, 18.841], [0.639, 1.192, 16.991], [9.509, -0.168, 17.536], [5.266, 2.78, 15.41], [7.096, 7.008, 23.247], [3.938, 0.742, 16.325], [4.533, 4.553, 17.114], [0.473, 7.012, 21.788], [0.329, 7.12, 19.718], [1.845, 0.01, 23.257], [4.427, 0.193, 18.257], [3.152, 1.813, 18.506], [3.142, 5.259, 22.884], [3.311, 7.078, 15.693], [5.725, 3.511, 21.781], [6.203, 3.465, 19.692], [9.537, 7.012, 23.311], [4.292, 3.51, 23.308], [1.848, 7.012, 23.259], [5.816, 0.084, 19.718], [8.265, -0.051, 19.186], [8.385, 8.759, 22.878], [1.882, 5.263, 21.302], [-0.646, 1.762, 21.49], [4.601, 8.762, 21.491], [2.143, 6.502, 18.071], [8.387, 1.761, 22.879], [1.862, 5.593, 16.081], [1.385, 8.583, 18.885], [4.288, 0.011, 23.31], [1.166, 1.843, 18.844], [7.095, 0.012, 23.244], [9.535, 0.01, 23.308], [7.128, 5.166, 19.116], [5.98, 5.957, 14.492], [7.098, 3.513, 23.256], [6.121, 6.986, 19.618], [5.718, 0.011, 21.778], [7.129, 1.768, 21.295], [7.082, 8.847, 19.076], [-0.643, 5.262, 21.495], [9.539, 3.509, 23.31], [0.63, -0.067, 19.466], [0.472, 0.011, 21.786], [8.386, 5.258, 22.881], [0.997, -0.022, 13.896], [1.649, 3.792, 17.392], [5.721, 7.011, 21.778], [5.714, 9.09, 17.598], [3.483, 2.916, 16.588], [8.571, 8.369, 17.832], [-0.044, 5.614, 16.803], [1.88, 1.757, 21.304], [6.359, 4.412, 16.041], [4.602, 1.762, 21.49], [7.356, 1.825, 19.112], [8.999, 5.399, 18.823], [8.176, 0.261, 16.102], [9.274, 1.943, 18.378], [9.096, 9.135, 13.434], [8.248, 7.638, 14.319], [3.106, 8.437, 13.2], [3.812, 6.366, 13.527], [9.654, 3.173, 16.399], [5.826, 3.749, 11.787], [2.283, 8.9, 11.098], [1.03, 6.086, 11.449], [9.097, 0.764, 13.231], [0.625, 8.98, 17.099], [1.295, 6.022, 14.247], [7.709, 2.511, 14.802], [4.492, 7.004, 17.763], [1.117, 4.265, 12.84], [8.71, 6.636, 16.862], [2.543, 9.478, 15.309], [5.085, -0.122, 14.292]]}, "run_times": ["melt and quench of 2 cells with the learned potential PET-MAD, 64 runs (163 atoms): 2,056 to 5,463 s each on 4 vCPUs (AMD EPYC, Intel Xeon).", "r²SCAN relaxation, 126 runs (163 atoms): 130 to 1,142 s each on 16 vCPUs (AMD EPYC, Intel Xeon).", "HSE06 single point, 4 runs (163 atoms): 418 to 1,018 s each on 16 vCPUs (AMD EPYC, Intel Xeon)."]}